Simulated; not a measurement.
{"formula": "Pb2(SeO4)F2", "space_group": "C2/c", "property": "lattice thermal conductivity", "of": {"temperature_K": 600}, "method": {"name": "the phonons' Boltzmann equation with three-phonon, four-phonon and isotope scattering, and wave-like tunnelling between branches, on forces from r²SCAN", "program": "The DFT code, phono3py 4.13 and FourPhonon 1.3, with our own scripts for the force constants", "known_error": "In our tests near 300 K, some in PBEsol, crystals that were too anharmonic for this method or had imaginary modes came out at 0.3 to 4 times the measured value."}, "notes": ["The crystal is taken as perfectly ordered, and any mixing of its elements on one kind of site, as in a solid solution, would usually lower the conductivity, and greatly if their masses differ widely.", "Wavevectors q are in the reciprocal axes of the conventional cell.", "The vibrations are calculated without spin–orbit coupling, which can shift them with such heavy atoms.", "The remaining notes are on the crystal's structure and ground state.", "The gap in r²SCAN is typically 20 to 30% too narrow, by our tests.", "With spin–orbit coupling a gap in r²SCAN is usually too narrow, so it needn't be nearer the real one than the gap without."], "caution": "Some of these results are doubtful; see the notes after them.", "values": {"conductivity_W_per_m_K": null}, "structure": {"cell": {"a": 14.172, "b": 4.613, "c": 8.825, "beta": 108.74}, "sites": [["Pb", "8f", 0.1606, 0.0108, 0.0781], ["Se", "4e", 0, 0.4592, 0.25], ["O", "8f", 0.0072, 0.2448, 0.4043], ["O", "8f", 0.1016, 0.3431, 0.7922], ["F", "8f", 0.2472, 0.4508, 0.6198]], "relaxed_in": "r²SCAN", "starting_structure": "a calculated one from the Open Quantum Materials Database"}, "ground_state": {"method": "r²SCAN", "program": "dft", "energy_above_hull_meV_per_atom": 0, "magnetic_order": "none"}, "notes_on_the_results": {"notes": ["The conductivity isn't settled, since at 600 K the calculated widths of its phonons are on average 26.5% of their frequencies, counting none as over 100%, and we trust this perturbation theory only up to 8%. Without four-phonon scattering, whose calculated rates are unsure once they are so high, the mean width would be 14.9%. The fitted force constants give no imaginary phonon.", "The solution itself came to 0.70 W/(m K), as a mean over directions. That and the figures below may be far off, and count as no values. In our tests, crystals that were too anharmonic mostly came out at 0.4 to 0.9 times their measured conductivities, but CuI at 4 times. The force constants were fitted to the forces in 78 randomly displaced supercells, with Born charges found by perturbation theory with r²SCAN.", "By direction, the solution came to 0.66 W/(m K) along a, 0.70 along b and 0.76 along c, and its principal values are 0.64, 0.70 and 0.76. The lowest lies 1° from the normal to b and c.", "The heat capacity is 2.56 MJ/(m³ K). In displacements as large as classical thermal motion's, the cubic forces are 23% of the harmonic ones. The strongest bonds set that figure, which says little of a loosely held atom. Over all the modes, most of which carry little heat, the phonons' widths are on average 26.5% of their frequencies, and would be 14.9% without four-phonon scattering. Four-phonon collisions make 40% of the scattering of those that carry the heat.", "Half of the heat is carried by phonons below 150 cm⁻¹, and nine tenths below 426, in a spectrum that reaches 892 and whose widest gap runs from 455 to 789. Half is carried by free paths of over 0.45 nm, in modes that hold 7.1% of the heat capacity. Half is carried by phonons that are faster than 1.3 km/s, and half by those that live longer than 0.39 ps. These medians follow whichever modes still carry the heat, so more scattering can raise them.", "By frequency, in steps of 100 cm⁻¹ from zero, the shares of the heat are 42, 13, 5, 23, 11, 0, 0 and 0%, with 5% above 800. By branch, counted from the lowest at each wavevector, the first 6 carry 12, 9, 7, 1, 2 and 1%, and the other 48 together 67%.", "These are the 8 modes with the largest shares of the heat on this mesh of 462 wavevectors, each with its number of equivalent wavevectors, its frequency, speed and lifetime, and their joint share: branch 3 at q = (0, 0, 1/7), ×2, 22 cm⁻¹, 3.6 km/s, 2.7 ps, 2.0%; branch 1 at q = (0, 0, 1/7), ×2, 8 cm⁻¹, 1.8 km/s, 6.5 ps, 1.2%; branch 1 at q = (1/3, 0, −1/7), ×2, 11 cm⁻¹, 1.5 km/s, 5.9 ps, 1.1%; branch 3 at q = (1/3, 0, −1/7), ×2, 31 cm⁻¹, 3.1 km/s, 1.3 ps, 1.1%; branch 3 at q = (1/3, 0, 0), ×2, 26 cm⁻¹, 2.8 km/s, 1.6 ps, 1.1%; branch 1 at q = (0, 1/11, 1/7), ×4, 13 cm⁻¹, 1.8 km/s, 2.5 ps, 0.9%; branch 2 at q = (0, 0, 1/7), ×2, 9 cm⁻¹, 1.6 km/s, 5.8 ps, 0.8%; branch 1 at q = (1/3, 1/11, 0), ×4, 13 cm⁻¹, 1.3 km/s, 3.8 ps, 0.8%. The modes nearest Γ also stand for the longer waves that the mesh misses, so their shares, and those of the lowest frequencies, depend on the mesh. The four-phonon rates are sampled at random, so the lifetime and share of a mode that is scattered mostly that way can be far off.", "It would be 19% higher without four-phonon scattering, the same with one isotope of each element, and the same by relaxation times. Tunnelling between modes gives 76% of it, or 0.53 W/(m K), which is left out of the shares of the heat above. In grains of 100 nm, whose walls scatter every phonon, it is 0.70 W/(m K), or 100% as much. That includes 0.53 W/(m K) of tunnelling, which was calculated again with the walls' scattering added to the modes' widths. Of the heat in those grains, tunnelling aside, half is carried below 153 cm⁻¹ and nine tenths below 427, and the lowest three branches carry 27%. With tunnelling, the conductivity within such a grain is 0.65 W/(m K) along a, 0.69 along b and 0.75 along c. Tunnelling isn't calculated again for the mean values without four-phonon scattering and with one isotope of each element, but is held at 0.53 W/(m K).", "By the fitted force constants, the lowest optical mode at Γ is 39 cm⁻¹, moving the atoms mostly along a, with 92% of its kinetic energy on Pb; and the lowest mode of the waves that double the cell, at the zone-boundary point q = (1, 0, 0), is 25 cm⁻¹, moving the atoms mostly along c, with 97% of its kinetic energy on Pb. Under 40 cm⁻¹ the fit can be off by tens of cm⁻¹, and can hide a weak instability. A mode can be low because its atoms are heavy, so these shares needn't show which atom is held most loosely.", "At 600 K its phonons are strongly damped. Heat then also shifts their frequencies, which is left out, and can change the value by a third or more.", "A separate calculation of its harmonic spectrum, by frozen waves, found no imaginary mode at its own wavevectors."]}, "run_times": {"this_property": ["Drawing of randomly displaced supercells: 3 s on 4 vCPUs (Intel Xeon).", "r²SCAN single point, 74 runs: from 8 s (90 atoms, 2 k-points) to 27 s (90 atoms, 2×2×2 k-mesh) on 16 vCPUs (AMD EPYC), summing to 18 min.", "r²SCAN single point, 8 runs: from 21 s (54 atoms, 4 k-points) to 34 s (72 atoms, 3 k-points) on 4 vCPUs (AMD EPYC), summing to 3.7 min.", "r²SCAN DFPT permittivity and Born charges with their ground state (18 atoms, 36 k-points, further k-points of its own for the field's response): 19 s on 16 vCPUs (AMD EPYC).", "phono3py and FourPhonon, phonon Boltzmann transport with three-phonon scattering and randomly sampled four-phonon processes, after a fit of force constants to given forces (18 atoms, 462 three-phonon q-points): 7.7 min on 16 vCPUs (Intel Xeon).", "Together these used 7.2 vCPU-hours."]}}